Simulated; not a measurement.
{"formula": "Bi14WO24", "space_group": "P1", "property": "relaxed structure and formation energy", "method": {"name": "r²SCAN", "program": "dft", "known_error": "On oxides and halides in our tests, it missed measured formation enthalpies by 0.07 eV per atom and volumes by 1% on average. Its competing phases and elements may have used any of our builds. Put on one zero, their energies agreed within 0.13 meV per atom in nine of ten, but about one magnetic run in fifty ended in another state."}, "notes": ["DFT took every step of the relaxation. No distortion of lower symmetry was looked for, except any that an order of spins or orbitals brings, so the crystal may be unstable against one.", "The values with spin–orbit coupling rest on a further run, with no atom moved. All the others leave it out. In our tests on four compounds of Pb, formation energies lay 0.12 eV per atom below measured enthalpies on average without the coupling, and 0.03 below with it.", "The hull is built from a list of measured and predicted phases of these elements, in the same method. Most of those were relaxed by a learned potential and then loosely by DFT, which in a few left the potential's cell as it was.", "In our tests the cohesive energies of 22 transition metals missed by 0.4 eV per atom on average, and a compound carries its elements' errors in proportion.", "Without spin–orbit coupling, which lowers free atoms of Tl, Pb, Bi and Po, the cohesive energy is too high.", "A label such as Bi1 counts that element's sites, in the structure's order.", "The formation energy is relative to rhombohedral Bi, bcc W and O₂ molecules.", "With spin–orbit coupling a gap in r²SCAN is usually too narrow, so it needn't be nearer the real one than the gap without."], "caution": "Some of these results are doubtful; see the notes after them.", "values": {"formation_energy_eV_per_atom": -1.408, "energy_above_hull_meV_per_atom": 5, "cohesive_energy_eV_per_atom": 4.18, "band_gap_eV": 3.15, "gap_is_direct": false, "least_direct_gap_eV": 3.2, "density_g_per_cm3": 8.7, "volume_Å3_per_atom": 17.1, "magnetic_order": "none", "formation_energy_with_spin_orbit_eV_per_atom": -1.248, "band_gap_with_spin_orbit_eV": 2.84, "least_direct_gap_with_spin_orbit_eV": 2.87, "dimensions_of_bonding": 3, "is_polar": true, "nearest_neighbours_Å": {"W–O": 1.78, "Bi–O": 2.08}, "neighbours": {"Bi1 and Bi12": "6 O (4 at 2.20 to 2.24 and 2 at 2.88 to 2.96 Å) [more O from 3.33 Å]", "Bi2, Bi9 and Bi11": "6 O (3 at 2.10 to 2.22 and 3 at 2.52 to 2.95 Å) [more O from 3.45 Å]", "Bi3, Bi6 and Bi13": "6 O (3 at 2.09 to 2.20 and 3 at 2.56 to 3.04 Å)", "Bi4 and Bi7": "7 O (4 at 2.23 to 2.32 and 3 at 2.65 to 2.93 Å)", "Bi5": "8 O at 2.29 to 2.87 Å", "Bi8 and Bi10": "5 O (3 at 2.08 to 2.20 and 2 at 2.54 to 2.79 Å) [more O from 3.15 Å]", "Bi14": "8 O (4 at 2.27 to 2.37 and 4 at 2.71 to 2.92 Å)", "W": "4 O (3 at 1.78 and 1 at 1.79 Å) [WO₄ tetrahedron]", "O1, O4, O5, O8, O9, O20 and O24": "4 Bi at 2.22 to 2.59 Å", "O2, O3, O7 and O14": "4 Bi (2 at 2.09 to 2.22 and 2 at 2.67 to 2.86 Å, the nearest two 131 to 133° apart)", "O6, O12, O17 and O23": "4 Bi (2 at 2.13 to 2.17 and 2 at 2.78 to 2.96 Å, the nearest two 134 to 136° apart)", "O10, O15, O19 and O22": "4 Bi (2 at 2.08 to 2.20 and 2 at 2.68 to 2.92 Å, the nearest two 132 to 134° apart)", "O11 and O18": "1 W at 1.78 Å and 1 Bi at 2.71 to 2.86 Å (W–O–Bi 133 to 149°)", "O13": "1 W at 1.78 Å and 4 Bi at 2.91 to 3.01 Å", "O16": "1 W at 1.79 Å and 2 Bi at 2.65 and 3.04 Å", "O21": "4 Bi (3 at 2.20 to 2.31 and 1 at 2.59 Å)"}, "shortest_distances_of_other_pairs_Å": {"Bi–Bi": 3.58, "Bi–W": 3.85}, "lowest_mixture_of_other_formulas": [{"formula": "Bi2O3", "space_group": "P2_1/c", "share_of_atoms": 0.769, "formation_energy_eV_per_atom": -1.284, "structure_is_from": "the Materials Project"}, {"formula": "Bi2WO6", "space_group": "Pca2_1", "share_of_atoms": 0.231, "formation_energy_eV_per_atom": -1.844, "structure_is_from": "the Materials Project"}], "energy_above_that_mixture_meV_per_atom": 5}, "structure": {"cell": {"a": 8.773, "b": 8.8, "c": 10.597, "alpha": 114.23, "beta": 114.21, "gamma": 89.84}, "sites": [["Bi", "1a", 0, 0, 0], ["Bi", "1a", 0.0245, 0.4951, 0.3381], ["Bi", "1a", 0.0817, 0.9403, 0.6553], ["Bi", "1a", 0.1195, 0.4359, 0.0056], ["Bi", "1a", 0.2098, 0.872, 0.3162], ["Bi", "1a", 0.2791, 0.3493, 0.6588], ["Bi", "1a", 0.3452, 0.7786, 0.0061], ["Bi", "1a", 0.4249, 0.2823, 0.3375], ["Bi", "1a", 0.4896, 0.7442, 0.6555], ["Bi", "1a", 0.6183, 0.6896, 0.3416], ["Bi", "1a", 0.6874, 0.1558, 0.6603], ["Bi", "1a", 0.7745, 0.6607, -0.0007], ["Bi", "1a", 0.8266, 0.0866, 0.3356], ["Bi", "1a", 0.9086, 0.5609, 0.6925], ["W", "1a", 0.54, 0.1918, 0.9698], ["O", "1a", 0.0141, 0.6211, 0.1609], ["O", "1a", 0.0412, 0.033, 0.4832], ["O", "1a", 0.0638, 0.403, 0.5131], ["O", "1a", 0.1016, 0.8205, 0.8466], ["O", "1a", 0.1576, 0.518, 0.846], ["O", "1a", 0.1776, 0.3402, 0.244], ["O", "1a", 0.2252, 0.7109, 0.4849], ["O", "1a", 0.2555, 0.9786, 0.1557], ["O", "1a", 0.3127, 0.6776, 0.1627], ["O", "1a", 0.3793, 0.222, 0.4908], ["O", "1a", 0.4244, 0.3452, 0.0391], ["O", "1a", 0.4349, 0.5921, 0.7539], ["O", "1a", 0.4428, 0.0998, 0.7641], ["O", "1a", 0.5566, 0.8886, 0.494], ["O", "1a", 0.5527, 0.5485, 0.5], ["O", "1a", 0.5371, 0.0273, 0.0267], ["O", "1a", 0.6703, 0.8464, 0.245], ["O", "1a", 0.7538, 0.2874, 0.0369], ["O", "1a", 0.7362, 0.2216, 0.5088], ["O", "1a", 0.7988, 0.7623, 0.8463], ["O", "1a", 0.8593, 0.4635, 0.8468], ["O", "1a", 0.8854, 0.7263, 0.5078], ["O", "1a", 0.9345, 0.0957, 0.7559], ["O", "1a", 0.9517, 0.9145, 0.154]], "relaxed_in": "r²SCAN", "before_relaxation": {"source": "a calculated one from the Materials Project", "space_group": "P1", "cell": {"a": 8.737, "b": 8.743, "c": 10.55, "alpha": 114.37, "beta": 113.99, "gamma": 90.08}, "sites": [["Bi", "1a", 0, 0, 0], ["Bi", "1a", 0.0213, 0.4975, 0.3392], ["Bi", "1a", 0.0825, 0.9358, 0.6577], ["Bi", "1a", 0.1143, 0.4308, 0.0077], ["Bi", "1a", 0.2117, 0.8766, 0.3226], ["Bi", "1a", 0.2743, 0.3451, 0.6604], ["Bi", "1a", 0.3438, 0.7726, 0.0038], ["Bi", "1a", 0.4249, 0.2767, 0.3354], ["Bi", "1a", 0.4946, 0.7472, 0.6612], ["Bi", "1a", 0.6126, 0.6824, 0.3389], ["Bi", "1a", 0.6844, 0.1587, 0.6637], ["Bi", "1a", 0.7705, 0.6607, 0.0036], ["Bi", "1a", 0.8301, 0.0866, 0.3353], ["Bi", "1a", 0.9001, 0.5531, 0.6879], ["W", "1a", 0.5327, 0.1915, 0.9713], ["O", "1a", 0.0124, 0.6226, 0.1658], ["O", "1a", 0.0476, 0.0338, 0.4856], ["O", "1a", 0.0579, 0.3973, 0.5119], ["O", "1a", 0.1026, 0.821, 0.8462], ["O", "1a", 0.1565, 0.5139, 0.8463], ["O", "1a", 0.1787, 0.3414, 0.2426], ["O", "1a", 0.2246, 0.7152, 0.4913], ["O", "1a", 0.256, 0.9787, 0.1567], ["O", "1a", 0.3147, 0.6729, 0.1624], ["O", "1a", 0.3763, 0.2151, 0.49], ["O", "1a", 0.3892, 0.3074, 0.0375], ["O", "1a", 0.4335, 0.5934, 0.7594], ["O", "1a", 0.4375, 0.0931, 0.7634], ["O", "1a", 0.5533, 0.8847, 0.4947], ["O", "1a", 0.5586, 0.5467, 0.5041], ["O", "1a", 0.5729, 0.0239, 0.0294], ["O", "1a", 0.6717, 0.8411, 0.2442], ["O", "1a", 0.7276, 0.3324, 0.0408], ["O", "1a", 0.7376, 0.2262, 0.5127], ["O", "1a", 0.7974, 0.7615, 0.847], ["O", "1a", 0.8515, 0.4589, 0.8446], ["O", "1a", 0.8844, 0.7171, 0.5033], ["O", "1a", 0.9315, 0.0939, 0.7594], ["O", "1a", 0.9529, 0.9183, 0.1592]]}}, "notes_on_the_results": {"notes": ["The crystal's relaxation moved far from the starting structure.", "Through its 5 to 8 O, each Bi shares edges with 4 to 12 Bi, and corners with 0 to 7 Bi and 0 to 1 W. Through its 4 O, W shares corners with 8 Bi.", "Learned potentials relaxed some other structures of this formula and put them higher, and DFT didn't calculate them, so one may still be lower.", "No moments survive from a start with parallel spins.", "The band gap is indirect, from a point near k = (0.02, 0.02, −0.25) to the zone-boundary point k = (0.5, −0.5, 0). The least direct gap lies at a point near k = (0, 0, 0.08). Here k is in the reciprocal axes of the conventional cell.", "Its band edges weren't searched for again with spin–orbit coupling, so its gap with that may be too wide.", "Without spin–orbit coupling, a wide gap in r²SCAN of an oxide of Bi is typically within about 10% of the measured edge of absorption."]}, "run_times": {"relaxation_and_ground_state": ["The learned potential PET-MAD, first guess at the structure, which DFT may not use (39 atoms): 22 s on 4 vCPUs (AMD EPYC).", "r²SCAN single point, 2 runs (39 atoms, 3×3×3 k-mesh, spin-polarised): 2.2 to 5.5 min each on 4 vCPUs.", "r²SCAN single point (39 atoms, 12 k-points): 38 s on 16 vCPUs (Intel Xeon).", "r²SCAN relaxation, 3 runs (39 atoms): from 83 s (12 k-points, 6 steps) to 8.9 min (3×3×3 k-mesh, 11 steps) on 4 vCPUs, summing to 15 min.", "r²SCAN relaxation (39 atoms, 72 k-points, 2 steps): 2.1 min on 16 vCPUs (Intel Xeon).", "r²SCAN relaxation (39 atoms, 72 k-points, 2 steps): 5 s on one H100 GPU.", "r²SCAN single point with band energies, 3 runs (39 atoms, 3×3×3 k-mesh): from 42 s (bands at 15 k-points) to 1.8 min (bands at 96 k-points) on 16 vCPUs (AMD EPYC), summing to 3.5 min.", "r²SCAN+SOC single point with band energies (39 atoms, 12 k-points, bands at 13 k-points): 98 s on 16 vCPUs (AMD EPYC).", "Together these used 3.6 vCPU-hours and 5 s of an H100."]}}